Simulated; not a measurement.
{"formula": "Nb4GaC2", "space_group": "Cmcm", "property": "orbital make-up of the electronic states", "method": {"name": "r²SCAN, with Löwdin's projections of the states", "program": "our DFT code", "known_error": "In our tests on 61 crystals, our DFT code and VASP agreed within 0.05 eV on a centre and 1 point on a share nine times in ten, but another choice of orbitals often changes a share by 10 to 60% of itself, and typically moves a centre by 0.1 eV, or by 0.3 for an early metal's d and 0.7 for a metal's p."}, "notes": ["Our DFT code projects the states on free atoms' orbitals, made orthogonal by Löwdin's method, and our own script averages over energy, so counts and shares are approximate.", "A shell's centre is the mean energy of the middle 80% of its filled states, over all its element's atoms, and its marks are the means around their 10% and 90% points. Its count includes its share of the bonds, so a formally empty shell has one too.", "Energies are from the Fermi level, and states are counted down to −17 eV. A shell may have gaps between its marks, so its centre is a mean and needn't be a level. Weight in a distant band can pull a mark far out, and the centre too.", "Densities of states are of both spins, and are converged to about 5%, except beside narrow peaks and in dips. Those at the Fermi level are averaged over about 0.1 eV, so beside a steep edge they take in its tail.", "The rest of the states lies in shells that aren't named, such as most elements' outer s, or in no orbital, as between the atoms. Most metals' empty p shells aren't projected on, so their neighbours' counts and shares take in part of that weight."], "structure": {"cell": {"a": 3.301, "b": 10.566, "c": 11.196}, "sites": [["Nb", "4a", 0, 0, 0], ["Nb", "4c", 0, 0.4182, 0.25], ["Nb", "8f", 0, 0.2628, 0.6077], ["Ga", "4c", 0, 0.1067, 0.25], ["C", "8f", 0, 0.3638, 0.0615]], "relaxed_in": "r²SCAN", "starting_structure": "a calculated one from the Alexandria database"}, "values": {"filled_shells": {"Nb 4d": {"electrons_per_atom": 4.1, "centre_eV": -3.07, "lower_mark_eV": null, "upper_mark_eV": -0.7}, "Ga 4s": {"electrons_per_atom": 1.1, "centre_eV": -7.32, "lower_mark_eV": -8.3, "upper_mark_eV": -4.1}, "Ga 4p": {"electrons_per_atom": 2.3, "centre_eV": -2.93, "lower_mark_eV": -5.7, "upper_mark_eV": -1.4}, "C 2p": {"electrons_per_atom": 3.2, "centre_eV": -4.36, "lower_mark_eV": -5.8, "upper_mark_eV": -2.7}}, "states_at_the_fermi_level_per_eV_per_atom": 0.42, "mean_states_per_eV_per_atom_in_ranges_from_the_fermi_level": {"−1.5 to 0 eV": 0.42, "−0.3 to 0 eV": 0.44, "0 to 0.3 eV": 0.38, "0 to 1.5 eV": 0.5}, "shares_at_the_fermi_level_percent": {"Nb 4d": 86, "C 2p": 6, "Ga 4p": 4, "the rest": 4}, "states_at_the_fermi_level_per_eV_per_atom_of_its_element": {"Nb 4d": 0.64, "Ga 4s": 0.01, "Ga 4p": 0.13, "C 2p": 0.083}}, "ground_state": {"method": "r²SCAN", "program": "our DFT code", "energy_above_hull_meV_per_atom": 26, "magnetic_order": "none"}, "notes_on_the_results": {"notes": ["Part of Nb 4d lies far down, among the s bands, which pull its lower mark down to −7.5 eV, so that isn't given as a value.", "Within 1.5 eV of the Fermi level the density of states, per eV and atom and averaged over about 0.1 eV, is highest (0.76) at +1.30 eV. Within 1.5 eV of the Fermi level it is lowest (0.27) at −0.50 eV."]}, "run_times": {"this_property": ["Our DFT code, r²SCAN single point with density of states (14 atoms, 484 k-points, 2,646-point k-mesh for the density of states): 41 s on 16 vCPUs (AMD EPYC)."]}}